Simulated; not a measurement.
{"formula": "Eu(ClO4)3", "space_group": "P6_3/m", "property": "band gap", "method": {"name": "HSE06, without phonons or spin–orbit coupling", "program": "dft", "known_error": "We have no test on trivalent europium, whose empty 4f level may set the gap, and in our tests on three chalcogenides of divalent europium, whose gaps start from 4f levels, HSE06 was 1 to 1.5 eV narrower than the measured gap."}, "notes": ["HSE06 with spin–orbit coupling isn't set up here for magnets.", "Spin–orbit coupling, which is left out, splits a partly filled f shell, and may change this gap markedly.", "The remaining notes are on the crystal's structure and ground state.", "r²SCAN puts Eu's filled 4f levels too high, which narrows the gap of a compound of divalent Eu or closes it, and its volume can be 5% too small. It also binds trivalent Eu too weakly, by about 0.6 eV for each Eu atom beyond its usual error, in our test against measurement.", "r²SCAN can choose the wrong magnetic order, or give one to a crystal that really has none."], "caution": "The crystal's structure or ground state is in some doubt; see the notes after the results.", "values": {"band_gap_eV": 2.09, "gap_type": "direct", "valence_top_at": "M", "conduction_bottom_at": "M", "least_direct_gap_eV": 2.09, "band_gap_with_spin_orbit_eV": null}, "structure": {"cell": {"a": 9.317, "c": 5.79}, "sites": [["Eu", "2c", "1/3", "2/3", 0.25], ["Cl", "6h", 0.3876, 0.0945, 0.25], ["O", "6h", 0.0241, 0.4696, 0.25], ["O", "6h", 0.2134, 0.0176, 0.25], ["O", "12i", 0.2007, 0.7451, 0.5476]], "relaxed_in": "r²SCAN", "starting_structure": "a measured one from the Crystallography Open Database"}, "ground_state": {"method": "r²SCAN", "program": "dft", "energy_above_hull_meV_per_atom": 124, "band_gap_eV": 0.16, "magnetic_order": "ferromagnetic", "kind_of_order_is_decided_in_this_method": false}, "notes_on_the_results": {"notes": ["Both edges belong to the majority spin.", "The remaining notes are on the crystal's structure and ground state.", "Learned potentials relaxed some other structures of this formula and put them higher, and DFT didn't calculate them, so one may still be lower.", "Its Eu has a moment of about 6 μB, which marks it as trivalent, or nearly so. The real trivalent ion has no moment in its ground state, since its orbital moment, which is left out here, cancels its spin. r²SCAN also puts its one empty majority-spin 4f level at or just above the Fermi level, which closes any real gap or makes it far too narrow.", "The magnetic order is undecided, since the lowest states are too close to rank with confidence.", "A distortion to a lower symmetry shifts atoms by up to 0.02 Å, which is averaged out in the structure that is given."]}, "run_times": {"this_property": ["HSE06 single point with band energies (32 atoms, 24 k-points, bands at 7 k-points, spin-polarised): 2.4 min on 16 vCPUs (AMD EPYC)."]}}